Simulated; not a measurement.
{"formula": "Ag3Pd3RhO8", "space_group": "P-1", "property": "band gap", "method": {"name": "HSE06, without phonons or spin–orbit coupling", "program": "dft", "known_error": "In our one test on a magnet of a 4d or 5d metal HSE06's gap was about 2 eV wider than the measured one, and in 44 magnetic insulators of 3d metals it missed by 0.7 eV on average."}, "notes": ["The least direct gap is taken within one spin.", "Whether the gap is direct is judged in the zone of the magnetic cell, which is twice as large as the crystal's primitive cell and folds its bands.", "The remaining notes are on the crystal's structure and ground state.", "Without a U, r²SCAN can turn an insulating oxide or halide with moments into a metal.", "r²SCAN can give a metal moments that are too large, or that the real one lacks, and can choose the wrong order."], "caution": "Some of these results are doubtful; see the notes after them.", "values": {"band_gap_eV": 0.94, "gap_type": "between opposite spins", "least_direct_gap_eV": 1.19, "sizes_of_the_largest_moments_within_atomic_spheres_μB": {"Pd": 0.57, "O": 0.13}}, "structure": {"cell": {"a": 6.169, "b": 6.184, "c": 7.082, "alpha": 66.14, "beta": 65.86, "gamma": 61.3}, "sites": [["Ag", "1a", 0, 0, 0], ["Ag", "1c", 0, 0.5, 0], ["Ag", "1d", 0.5, 0, 0], ["Pd", "1b", 0, 0, 0.5], ["Pd", "1f", 0.5, 0, 0.5], ["Pd", "1g", 0, 0.5, 0.5], ["Rh", "1h", 0.5, 0.5, 0.5], ["O", "2i", 0.1186, 0.6183, 0.6606], ["O", "2i", 0.1286, 0.0831, 0.6705], ["O", "2i", 0.3781, 0.3765, 0.3479], ["O", "2i", 0.4166, 0.8707, 0.3288]], "relaxed_in": "r²SCAN", "starting_structure": "a calculated one from the Alexandria database"}, "ground_state": {"method": "r²SCAN", "program": "dft", "energy_above_hull_meV_per_atom": 87, "band_gap_eV": 0.0, "magnetic_order": "ferrimagnetic", "kind_of_order_is_decided_in_this_method": false}, "notes_on_the_results": {"notes": ["The valence top is in the majority spin, and the conduction bottom in the other.", "HSE06 can hold up moments and open a false gap in a compound of a 4d or 5d metal that is really a metal, as many ruthenates and molybdates are.", "The structure was relaxed as a metal's, since r²SCAN leaves it no gap.", "The remaining notes are on the crystal's structure and ground state.", "The crystal's relaxation began in space group C2/m with 15 atoms in the primitive cell, and didn't keep that symmetry.", "The magnetic order is undecided, since the lowest states are too close to rank with confidence.", "Against the structure on which the magnetic orders were first compared, the lowest one's relaxation shifts atoms by up to 0.15 Å."]}, "run_times": {"this_property": ["HSE06 single point with band energies, 3 runs (30 atoms, 48 k-points, spin-polarised): from 4.4 min (bands at 7 k-points) to 5.5 min (bands at 2 k-points) on 32 vCPUs (Intel Xeon), summing to 15 min.", "PBEsol+U single point, 6 runs (30 atoms, 6 k-points, spin-polarised): 20 to 30 s each on 4 vCPUs (Intel Xeon), summing to 2.5 min.", "PBEsol+U search for the lowest filling of the orbitals (30 atoms, 6 k-points, spin-polarised, light settings): 3.8 min on 4 vCPUs (Intel Xeon).", "Together these used 8.2 vCPU-hours."]}}